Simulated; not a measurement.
{"formula": "ScRh3", "space_group": "Pm-3m", "property": "surface energy and work function", "of": {"face": "(1 1 0)", "terminations": ["ScRh, with 2 Rh at 1.38 Å beneath it as cut", "2 Rh, with ScRh at 1.38 Å beneath it as cut"]}, "method": {"name": "r²SCAN on a slab", "program": "dft", "known_error": "In our r²SCAN tests, work functions were 0.2 eV too low on average and up to 0.7 (37 faces of 16 crystals), and five elements' mean surface energies within 21% of measurement; compounds' are untested."}, "notes": ["The surface stress is rough: in our test on one face of a metal, it went from 0.8 to 1.9 N/m with the mesh and the thickness.", "The cut breaks 28.0 Rh–Rh (2.75 Å) and 28.0 Sc–Rh (2.75 Å) bonds per nm², for the two new faces together.", "The slab's two sides differ, so its energy and stress are their means, and any pair of numbers is in the order of the terminations.", "The slab is bare and stoichiometric. A learned potential (PET-OMat) chose its cut and starting positions, from which r²SCAN relaxed it, with its middle held. A reconstruction may have been missed, and no other thickness was tried."], "values": {"mean_surface_energy_J_per_m2": 2.25, "work_function_eV": [3.75, 4.36], "mean_tensile_surface_stress_averaged_over_directions_N_per_m": 1.7, "outer_atoms_move_out_from_slab_middle_A": [{"Sc": -0.13, "Rh": -0.12}, {"Rh": -0.15}]}, "structure": {"cell": {"a": 3.896}, "sites": [["Sc", "1a", 0, 0, 0], ["Rh", "3c", 0, 0.5, 0.5]], "relaxed_in": "r²SCAN", "starting_structure": "a measured one from the Crystallography Open Database", "slab": {"atoms": 24, "thickness_A": 16.5, "surface_cell": {"a": 3.9, "b": 5.51, "gamma": 90.0}}}, "ground_state": {"method": "r²SCAN", "program": "dft", "energy_above_hull_meV_per_atom": 0, "magnetic_order": "none"}, "notes_on_the_results": {"notes": ["Another cut of this face gives 2.23 J/m²."]}, "run_times": {"this_property": ["The learned potential PET-OMat, first guess at the structure, which DFT may not use (4 atoms): 8 s on 4 vCPUs (Intel Xeon).", "The learned potential PET-OMat, screening and relaxations of candidate slabs, 3 runs (at most 112 atoms): from 28 s (1 face) to 68 s (8 faces) on 16 vCPUs (AMD EPYC), summing to 2.2 min.", "r²SCAN relaxation in a fixed cell, 4 runs (cell with vacuum): from 17 s (28 atoms, 49 k-points, 4 steps) to 58 s (48 atoms, 35 k-points, 5 steps) on 16 vCPUs (AMD EPYC), summing to 2.2 min.", "r²SCAN single point, 3 runs (cell with vacuum): from 18 s (28 atoms, 100 k-points) to 82 s (48 atoms, 70 k-points) on 16 vCPUs (AMD EPYC), summing to 2.3 min.", "r²SCAN single point, 5 runs: from 13 s (4 atoms, 3,332 k-points) to 48 s (8 atoms, 1,680 k-points) on 4 vCPUs (AMD EPYC), summing to 2.8 min.", "Together these used 2.0 vCPU-hours.", "These runs were for 4 cuts of its faces together."]}}